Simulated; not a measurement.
{"formula": "Tl2MnBr4Cl", "space_group": "P4/mmm", "property": "band gap", "method": {"name": "HSE06, without phonons or spin–orbit coupling", "program": "dft", "known_error": "In our tests HSE06 and r²SCAN disagreed on which magnets are half-metals, as on Co₂MnSi and Co₂FeSi, and we have no test of one spin's gap against measurement."}, "notes": ["HSE06 exaggerates a metal's splitting of the spins, and can make a half-metal of one that really has no such gap, or no moments.", "The calculation keeps the crystal's symmetry, so it could miss a gap that needs orbitals or charges to order, or atoms to pair.", "The remaining notes are on the crystal's structure and ground state.", "r²SCAN+U+rVV10 can choose the wrong magnetic order, or give one to a crystal that really has none."], "caution": "The crystal's structure or ground state is in some doubt; see the notes after the results.", "values": {"band_gap_eV": 0.0, "gap_of_one_spin_eV": 4.0, "sizes_of_the_largest_moments_within_atomic_spheres_μB": {"Mn": 3.99}}, "structure": {"cell": {"a": 7.182, "c": 4.828}, "sites": [["Tl", "2e", 0, 0.5, 0.5], ["Mn", "1a", 0, 0, 0], ["Br", "4j", 0.25, 0.25, 0], ["Cl", "1b", 0, 0, 0.5]], "relaxed_in": "r²SCAN+U+rVV10 (U = 1.7 eV on Mn)", "starting_structure": "a calculated one, made by putting other elements into a structure from the Materials Project or the Crystallography Open Database and relaxing it with the learned potential PET-OMat"}, "ground_state": {"method": "r²SCAN+U+rVV10", "program": "dft", "energy_above_hull_meV_per_atom": 77, "band_gap_eV": 0.0, "band_gap_with_spin_orbit_eV": 0.0, "magnetic_order": "ferromagnetic"}, "notes_on_the_results": {"notes": ["It is a half-metal in HSE06: the minority spin has a gap of 4.00 eV, with the Fermi level about 0.7 eV above the gap's lower edge.", "In r²SCAN+U+rVV10 it is a half-metal too.", "The remaining notes are on the crystal's structure and ground state.", "The Mn ions lie on a symmetry axis and, by a rough count from the net moment, may have their d level partly filled, and no run started from a Jahn–Teller distortion that alternates from ion to ion. So r²SCAN+U+rVV10 could have missed a gap that needs such a distortion, or an order of the orbitals or charges.", "The crystal comes out as a metal with its U, which suits insulators: a U favours moments, and an order of charges or orbitals that would open a gap can be missed."]}, "run_times": {"this_property": ["HSE06 single point with band energies, 2 runs (8 atoms, 64 k-points, bands at 3 k-points, spin-polarised): 54 s to 2.5 min each on 16 vCPUs (Intel Xeon).", "PBEsol+U single point, 2 runs (8 atoms, 8 k-points, spin-polarised): 9 s each on 4 vCPUs (Intel Xeon).", "PBEsol+U search for the lowest filling of the orbitals (8 atoms, 8 k-points, spin-polarised, light settings): 6 s on 4 vCPUs (Intel Xeon).", "Together these used 57 vCPU-minutes."]}}